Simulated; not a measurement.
{"material": "amorphous Al₃₇Y₃₀Si₂₅La₈ oxide", "family": "silicate glasses and oxynitrides", "design": {"base": "Al", "second": "Y", "second_percent": 30, "third": "La", "third_percent": 8, "fourth": "Si", "fourth_percent": 25, "nitrogen": 0}, "nominal_atomic_percent": {"Al": 14.1, "La": 3.05, "O": 61.9, "Si": 9.52, "Y": 11.43}, "method": "One cell of this glass, which learned potentials quenched from the melt and DFT then relaxed. One cell's values scatter about the glass's. Springs kept the hot anions from pairing. So fast a quench leaves more disorder than a real glass has, and the composition may really crystallise or unmix. VASP then calculated the cells in r²SCAN+rVV10 at one k-point, without spin. A cell counts as relaxed if no force is over 0.15 eV/Å. A learned potential proposes how the ions follow a strain or a field, and directions in which it slides are pinned. That can leave one cell's modulus a fifth too high. The moduli are Voigt's averages, an upper bound. Neighbours are counted within 1.32 times the cation's usual distance to its three nearest anions, and their means are over the cations. The mean bond length averages each kind of bond's median. The formation energy is from the elements' crystals and molecules, whose runs had their own cutoff and k-meshes, with no correction. The electrons' responses are plain r²SCAN's. The spectrum is of independent electrons on a finer mesh, with the empty bands raised by HSE06's shift. Tauc's line is fitted where α is 30,000 to 200,000 per cm, and no gap is given where it ends well below the cells' lowest transitions. The index is at 633 nm, from ε∞ in a finite field, with that spectrum's dispersion.", "check_against_measurements": {"summary": "Against measurements on dense films and bulk glasses of oxides and oxynitrides, this method's mean error, and its root-mean-square error in a change, were: density 1% low and 5% (45 cases); Young's modulus 18% low and 21% (29 cases); index 1% high and 3% (34 cases); dielectric constant κ 3% low and 37% (76 cases); Tauc gap 13% low and 23% (31 cases, and 1 with no value). Over amorphous materials of all sorts, they were 1% high and 2% for 50 bond lengths, and 1% high and 13% for 53 coordination numbers. No formation energy or thermal conductivity was compared.", "properties": {"density": {"bar": "met", "least_change_taken_as_resolved": "12%"}, "Young's modulus": {"bar": "missed, with an error in a change of 21% (23% among films), against a bar of 11% and 64% for predicting no change", "least_change_taken_as_resolved": "26%"}, "refractive index": {"bar": "missed, with an error in a change of 4.1% among films, against a bar of 3.5% and 19% for predicting no change", "least_change_taken_as_resolved": "7%"}, "dielectric constant κ": {"bar": "missed, with an error in a change of 37% (45% among films), against a bar of 15% and 90% for predicting no change", "least_change_taken_as_resolved": "57%"}, "Tauc gap": {"bar": "missed, with an error in a change of 23%, against a bar of 9% and 39% for predicting no change", "least_change_taken_as_resolved": "26%"}, "mean bond length": {"bar": "missed, with an error in a change of 2.7% among films, against a bar of 2% and 22% for predicting no change", "least_change_taken_as_resolved": "4%"}, "mean coordination number": {"bar": "missed, with an error in a change of 13% (15% among films), against a bar of 10% and 69% for predicting no change", "least_change_taken_as_resolved": "17%"}}}, "atoms_in_the_cell": {"Al": 14, "La": 3, "O": 60, "Si": 9, "Y": 11}, "density_g_per_cm3": 3.986, "youngs_modulus_gpa": 111.119, "mean_coordination": 5.243, "mean_bond_length_angstrom": 2.043, "formation_energy_ev_per_atom": -3.431, "bulk_modulus_gpa": 91.639, "shear_modulus_gpa": 42.807, "failures": [], "structure_from_the_learned_potential": {"cubic_cell_side_angstrom": 10.759, "positions_angstrom": {"Al": [[2.377, 2.81, 0.703], [9.871, 3.019, 8.548], [6.247, 6.881, 10.09], [8.155, 5.445, 7.843], [0.898, 0.435, 0.685], [8.711, 10.3, 1.899], [6.324, 0.594, 7.452], [5.998, 3.815, 9.258], [7.623, 1.863, 0.117], [6.962, 9.579, 10.092], [7.913, 7.344, 1.482], [9.525, 0.29, 9.372], [10.016, 3.294, 0.557], [9.198, 8.0, 9.271]], "La": [[3.546, 5.701, 4.226], [9.769, 7.562, 5.506], [5.654, 9.387, 4.745]], "O": [[10.726, 4.619, 1.669], [6.784, 5.465, 9.053], [1.84, 6.188, 8.671], [8.608, 9.601, 8.931], [4.691, 3.776, 5.251], [7.87, 7.77, 10.462], [8.308, 3.181, 1.13], [7.432, 7.785, 4.788], [2.975, 1.9, 10.099], [4.754, 3.988, 7.988], [10.27, 4.294, 9.835], [0.729, 2.221, 0.864], [8.096, 0.042, 0.26], [9.401, 1.102, 7.785], [9.402, 1.961, 10.04], [6.168, 1.539, 1.247], [8.968, 6.949, 7.94], [3.501, 10.18, 9.292], [9.447, 4.41, 4.119], [5.303, 4.046, 0.111], [5.828, 8.246, 8.959], [4.287, 8.053, 3.523], [2.047, 7.287, 1.247], [7.503, 5.58, 6.207], [2.609, 4.475, 0.159], [9.168, 1.966, 5.375], [3.475, 1.98, 6.624], [0.514, 0.009, 9.716], [4.25, 5.448, 1.968], [8.846, 8.591, 2.186], [10.008, 10.22, 5.721], [2.031, 3.851, 4.258], [7.532, 10.751, 6.314], [0.078, 5.411, 6.411], [1.109, 9.164, 4.441], [6.3, 6.694, 1.143], [1.53, 10.339, 6.984], [6.712, 2.726, 3.471], [5.22, 6.843, 5.901], [3.579, 8.292, 7.825], [2.632, 5.906, 6.333], [2.284, 10.209, 1.224], [5.059, 0.649, 3.577], [6.121, 2.192, 6.718], [1.285, 1.115, 4.87], [5.983, 10.682, 9.058], [10.73, 7.87, 10.059], [0.632, 2.817, 7.64], [0.753, 7.782, 7.005], [8.533, 5.832, 2.086], [6.369, 5.427, 3.956], [10.422, 10.589, 1.768], [5.044, 10.171, 6.921], [6.836, 2.359, 9.402], [8.647, 3.813, 7.565], [4.404, 6.354, 10.189], [3.37, 2.199, 1.969], [7.572, 0.173, 3.071], [10.675, 6.69, 3.406], [5.623, 9.387, 0.62]], "Si": [[1.255, 6.23, 7.135], [9.909, 5.352, 2.875], [6.385, 1.27, 2.851], [4.082, 5.068, 0.427], [6.604, 6.447, 5.17], [9.015, 0.637, 6.277], [0.913, 10.405, 5.471], [4.697, 3.009, 6.655], [4.676, 9.427, 8.379]], "Y": [[4.182, 7.883, 1.45], [6.658, 4.465, 2.014], [4.229, 0.495, 0.488], [2.11, 1.359, 8.199], [0.309, 3.349, 5.459], [3.196, 2.057, 4.127], [1.627, 8.859, 8.725], [4.171, 6.282, 7.808], [0.859, 5.916, 10.653], [0.736, 8.649, 2.346], [7.596, 3.5, 5.311]]}}, "structure_relaxed_by_dft": {"cubic_cell_side_angstrom": 10.753, "positions_angstrom": {"Al": [[2.378, 2.815, 0.699], [9.86, 3.006, 8.534], [6.245, 6.876, 10.078], [8.163, 5.442, 7.841], [0.912, 0.431, 0.688], [8.717, 10.296, 1.9], [6.316, 0.599, 7.457], [6.005, 3.808, 9.246], [7.623, 1.865, 0.118], [6.962, 9.571, 10.087], [7.906, 7.34, 1.478], [9.515, 0.291, 9.386], [10.014, 3.287, 0.546], [9.193, 8.002, 9.273]], "La": [[3.545, 5.701, 4.216], [9.763, 7.563, 5.487], [5.63, 9.386, 4.755]], "O": [[10.721, 4.611, 1.657], [6.789, 5.457, 9.049], [1.833, 6.171, 8.665], [8.594, 9.602, 8.933], [4.686, 3.787, 5.247], [7.866, 7.768, 10.459], [8.311, 3.178, 1.134], [7.419, 7.79, 4.789], [2.973, 1.91, 10.085], [4.755, 3.985, 7.98], [10.265, 4.289, 9.817], [0.733, 2.216, 0.86], [8.108, 0.049, 0.259], [9.405, 1.098, 7.793], [9.397, 1.967, 10.035], [6.172, 1.541, 1.245], [8.963, 6.951, 7.943], [3.494, 10.176, 9.303], [9.439, 4.401, 4.106], [5.302, 4.041, 0.1], [5.835, 8.255, 8.969], [4.284, 8.051, 3.513], [2.056, 7.28, 1.232], [7.501, 5.583, 6.211], [2.605, 4.478, 0.162], [9.164, 1.963, 5.377], [3.466, 1.981, 6.619], [0.514, 0.006, 9.72], [4.252, 5.444, 1.967], [8.842, 8.585, 2.185], [10.003, 10.207, 5.732], [2.027, 3.849, 4.243], [7.526, 10.744, 6.326], [0.057, 5.411, 6.402], [1.093, 9.139, 4.438], [6.293, 6.692, 1.138], [1.542, 10.32, 6.981], [6.699, 2.727, 3.48], [5.21, 6.841, 5.904], [3.579, 8.279, 7.854], [2.612, 5.915, 6.321], [2.306, 10.208, 1.22], [5.055, 0.646, 3.575], [6.116, 2.191, 6.703], [1.295, 1.096, 4.861], [5.965, 10.676, 9.064], [10.72, 7.873, 10.078], [0.63, 2.814, 7.627], [0.73, 7.781, 7.022], [8.526, 5.828, 2.075], [6.372, 5.424, 3.958], [10.431, 10.578, 1.768], [5.032, 10.168, 6.927], [6.831, 2.341, 9.389], [8.634, 3.803, 7.556], [4.403, 6.354, 10.178], [3.384, 2.211, 1.959], [7.58, 0.182, 3.07], [10.67, 6.684, 3.394], [5.637, 9.394, 0.631]], "Si": [[1.238, 6.228, 7.131], [9.902, 5.343, 2.862], [6.386, 1.271, 2.852], [4.083, 5.067, 0.423], [6.597, 6.445, 5.176], [9.009, 0.636, 6.283], [0.914, 10.384, 5.471], [4.692, 3.008, 6.645], [4.676, 9.426, 8.391]], "Y": [[4.182, 7.896, 1.439], [6.657, 4.459, 2.019], [4.238, 0.506, 0.473], [2.103, 1.356, 8.193], [0.309, 3.352, 5.45], [3.188, 2.056, 4.112], [1.627, 8.856, 8.737], [4.15, 6.269, 7.804], [0.854, 5.91, 10.641], [0.74, 8.634, 2.328], [7.596, 3.503, 5.308]]}}, "run_times": ["melt and quench on the learned potential PET-MAD-S 1.6 (with VASP's single points, to correct its pressure), 6 runs (97 to 100 atoms): 2,861 to 6,155 s each on 4 vCPUs (AMD EPYC, Intel Xeon).", "r²SCAN+rVV10 relaxation in VASP, 6 runs (97 to 100 atoms): 342 to 721 s each on 16 vCPUs (AMD EPYC, Intel Xeon).", "r²SCAN response to a field in VASP, 4 runs (97 to 100 atoms): 1,101 to 2,806 s each on 16 vCPUs (AMD EPYC, Intel Xeon).", "r²SCAN+rVV10 force constants in VASP, 4 runs (97 to 100 atoms): 496 to 695 s each on 16 vCPUs (AMD EPYC, Intel Xeon).", "r²SCAN+rVV10 elastic constants in VASP, 6 runs (97 to 100 atoms): 894 to 1,415 s each on 16 vCPUs (AMD EPYC, Intel Xeon).", "HSE06 levels in VASP, 4 runs (97 to 100 atoms): 141 to 307 s each on 16 vCPUs (AMD EPYC).", "r²SCAN optical spectrum in VASP, 4 runs (97 to 100 atoms): 783 to 1,057 s each on 16 vCPUs (AMD EPYC)."]}